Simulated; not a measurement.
{"formula": "La2MoO6", "space_group": "P2_1/c", "property": "phonon spectrum", "method": {"name": "harmonic phonons by finite displacements in r²SCAN", "program": "The DFT code for the forces and phonopy 4.13 for the interpolation, with our own scripts for the force constants and sums", "known_error": "In our tests of r²SCAN on insulators without moments, the highest optical frequency at Γ, without any longitudinal shift, was typically 1.3% from the measured one (91 crystals) and the entropy at 298 K 1.2% (62), with nine in ten within about 6 and 4%, but one soft polar mode was 30% too low."}, "notes": ["The force constants are from frozen waves at 8 distinct wavevectors, on a superlattice that is at least 11 Å across.", "The LO–TO splitting is from Born charges and ε∞ found by perturbation theory with r²SCAN.", "The sums over the modes are given whether or not the crystal survives to each temperature, and leave out anharmonicity and thermal expansion.", "An instability between the calculated wavevectors could be missed, as could a weak one to a uniform strain.", "The Debye temperature is that of a Debye spectrum with the same mean frequency, and can lie far from the usual one, which rests on the sound waves.", "The dispersion's lines are in the reciprocal axes of the conventional cell, and run from Γ up to the wave that doubles the primitive cell. A point with * is interpolated, which is least sure for the lowest branches, and can make a real mode imaginary. At ζ = 0 the longitudinal modes have their shift for that direction.", "Wavevectors q are in the reciprocal axes of the conventional cell.", "The remaining notes are on the crystal's structure and ground state.", "The gap in r²SCAN is typically 20 to 30% too narrow, by our tests."], "caution": "The crystal's structure or ground state is in some doubt; see the notes after the results.", "structure": {"cell": {"a": 5.565, "b": 6.258, "c": 9.153, "beta": 122.11}, "sites": [["La", "4e", 0.2842, 0.0862, 0.7507], ["Mo", "2a", 0, 0, 0], ["O", "4e", 0.094, 0.059, 0.2286], ["O", "4e", 0.2082, 0.7357, 0.0747], ["O", "4e", 0.3372, 0.1481, 0.0482]], "relaxed_in": "r²SCAN", "starting_structure": "a calculated one from the Materials Project"}, "values": {"has_imaginary_modes": false, "highest_frequency_cm-1": 759, "optical_frequencies_at_gamma_cm-1": [51, 67, 72, 97, 97, 108, 116, 125, 140, 140, 144, 152, 164, 170, 179, 190, 207, 227, 234, 235, 242, 252, 267, 272, 275, 303, 318, 331, 354, 364, 384, 401, 414, 430, 432, 444, 454, 455, 496, 519, 525, 528, 543, 556, 556, 573, 582, 587, 641, 754, 756], "frequencies_at_zone_boundary_cm-1": {"q = (1/2, 1/2, 1/2)": [33, 33, 66, 66, 77, 77, 95, 95, 97, 97, 120, 120, 143, 143, 158, 158, 176, 176, 183, 183, 235, 235, 241, 241, 262, 262, 269, 269, 309, 309, 386, 386, 395, 395, 406, 406, 421, 421, 456, 456, 478, 478, 520, 520, 562, 562, 570, 570, 591, 591, 656, 656, 757, 757], "q = (1/2, 0, 0)": [36, 42, 59, 62, 74, 82, 86, 89, 110, 115, 119, 128, 136, 157, 160, 166, 170, 173, 183, 189, 218, 229, 231, 240, 247, 251, 283, 293, 305, 310, 357, 380, 392, 399, 401, 412, 425, 431, 439, 441, 484, 495, 515, 523, 535, 556, 557, 563, 586, 609, 644, 668, 756, 756], "q = (1/2, 0, 1/2)": [36, 36, 66, 66, 77, 77, 91, 91, 102, 102, 121, 121, 152, 152, 158, 158, 172, 172, 203, 203, 219, 219, 244, 244, 252, 252, 280, 280, 307, 307, 377, 377, 390, 390, 413, 413, 415, 415, 455, 455, 470, 470, 533, 533, 541, 541, 574, 574, 595, 595, 655, 655, 756, 756], "q = (1/2, 1/2, 0)": [37, 37, 62, 62, 82, 82, 93, 93, 103, 103, 114, 114, 147, 147, 162, 162, 172, 172, 190, 190, 226, 226, 247, 247, 260, 260, 282, 282, 308, 308, 386, 386, 399, 399, 403, 403, 419, 419, 451, 451, 476, 476, 525, 525, 540, 540, 584, 584, 622, 622, 626, 626, 758, 758], "q = (0, 1/2, 1/2)": [40, 40, 51, 51, 82, 82, 95, 95, 107, 107, 144, 144, 146, 146, 164, 164, 171, 171, 183, 183, 237, 237, 238, 238, 263, 263, 272, 272, 310, 310, 348, 348, 371, 371, 410, 410, 440, 440, 455, 455, 483, 483, 513, 513, 548, 548, 557, 557, 594, 594, 667, 667, 757, 757], "q = (0, 0, 1/2)": [43, 43, 53, 53, 74, 74, 101, 101, 112, 112, 118, 118, 138, 138, 171, 171, 180, 180, 204, 204, 226, 226, 242, 242, 259, 259, 280, 280, 312, 312, 350, 350, 396, 396, 414, 414, 437, 437, 444, 444, 487, 487, 522, 522, 548, 548, 557, 557, 573, 573, 677, 677, 755, 755], "q = (0, 1/2, 0)": [51, 51, 55, 55, 95, 95, 104, 104, 107, 107, 121, 121, 139, 139, 165, 165, 169, 169, 195, 195, 225, 225, 253, 253, 259, 259, 279, 279, 318, 318, 347, 347, 379, 379, 413, 413, 435, 435, 455, 455, 482, 482, 522, 522, 545, 545, 574, 574, 600, 600, 657, 657, 757, 757]}, "dispersion_cm-1": {"(ζ, 0, 0)": {"ζ = 0": [0, 0, 0, 51, 68, 72, 97, 97, 108, 116, 125, 140, 144, 151, 164, 168, 179, 190, 195, 207, 227, 234, 235, 242, 265, 267, 272, 275, 303, 318, 354, 362, 384, 401, 414, 430, 432, 443, 447, 454, 466, 496, 519, 525, 539, 556, 556, 564, 582, 587, 641, 689, 754, 756], "ζ = 1/4*": [40, 40, 64, 65, 67, 70, 87, 101, 101, 114, 117, 124, 145, 145, 168, 171, 171, 179, 192, 197, 223, 226, 236, 248, 250, 268, 281, 282, 305, 309, 363, 375, 389, 401, 406, 406, 421, 440, 448, 450, 477, 489, 517, 537, 538, 549, 552, 571, 583, 600, 638, 680, 754, 757], "ζ = 1/2": [36, 42, 59, 62, 74, 82, 86, 89, 110, 115, 119, 128, 136, 157, 160, 166, 170, 173, 183, 189, 218, 229, 231, 240, 247, 251, 283, 293, 305, 310, 357, 380, 392, 399, 401, 412, 425, 431, 439, 441, 484, 495, 515, 523, 535, 556, 557, 563, 586, 609, 644, 668, 756, 756]}, "(0, ζ, 0)": {"ζ = 0": [0, 0, 0, 54, 67, 72, 97, 97, 108, 116, 125, 140, 141, 146, 152, 167, 170, 190, 207, 211, 227, 235, 238, 252, 267, 267, 272, 275, 305, 318, 331, 360, 364, 401, 414, 430, 432, 443, 454, 455, 466, 496, 519, 528, 543, 556, 556, 573, 582, 587, 636, 703, 754, 756], "ζ = 1/4*": [33, 38, 55, 62, 74, 81, 91, 100, 108, 120, 120, 124, 138, 148, 159, 166, 173, 177, 201, 207, 226, 228, 250, 255, 258, 262, 271, 284, 310, 319, 336, 356, 369, 394, 413, 419, 436, 438, 452, 458, 474, 489, 519, 529, 543, 549, 565, 568, 583, 616, 627, 688, 756, 757], "ζ = 1/2": [51, 51, 55, 55, 95, 95, 104, 104, 107, 107, 121, 121, 139, 139, 165, 165, 169, 169, 195, 195, 225, 225, 253, 253, 259, 259, 279, 279, 318, 318, 347, 347, 379, 379, 413, 413, 435, 435, 455, 455, 482, 482, 522, 522, 545, 545, 574, 574, 600, 600, 657, 657, 757, 757]}, "(0, 0, ζ)": {"ζ = 0": [0, 0, 0, 51, 67, 72, 97, 97, 108, 116, 125, 140, 142, 144, 164, 169, 179, 190, 207, 207, 227, 234, 235, 242, 262, 267, 272, 276, 303, 319, 337, 354, 384, 401, 414, 430, 431, 432, 443, 454, 474, 496, 519, 525, 531, 555, 556, 556, 582, 587, 641, 700, 754, 756], "ζ = 1/4*": [25, 31, 39, 51, 67, 77, 95, 102, 109, 116, 118, 132, 140, 141, 168, 170, 178, 187, 205, 206, 224, 232, 239, 246, 252, 268, 275, 279, 306, 317, 341, 355, 386, 401, 414, 420, 432, 440, 444, 448, 479, 494, 519, 525, 537, 554, 555, 562, 570, 583, 655, 694, 755, 756], "ζ = 1/2": [43, 43, 53, 53, 74, 74, 101, 101, 112, 112, 118, 118, 138, 138, 171, 171, 180, 180, 204, 204, 226, 226, 242, 242, 259, 259, 280, 280, 312, 312, 350, 350, 396, 396, 414, 414, 437, 437, 444, 444, 487, 487, 522, 522, 548, 548, 557, 557, 573, 573, 677, 677, 755, 755]}}, "density_of_states": {"bin_width_cm-1": 40, "percent_of_modes": [2, 8, 11, 7, 9, 5, 9, 5, 2, 6, 8, 6, 3, 7, 5, 2, 3, 0, 4]}, "mean_frequency_cm-1": 321, "mean_frequency_by_element_cm-1": {"La": 122, "Mo": 259, "O": 398}, "debye_temperature_of_the_mean_frequency_K": 616, "widest_gap_cm-1": 49, "branch_groups": [{"branches": 28, "range_cm-1": [0, 293], "kinetic_energy_percent": {"O": 46, "La": 41, "Mo": 13}}, {"branches": 2, "range_cm-1": [303, 320], "kinetic_energy_percent": {"O": 79, "Mo": 15}}, {"branches": 12, "range_cm-1": [331, 496], "kinetic_energy_percent": {"O": 87, "Mo": 11}}, {"branches": 10, "range_cm-1": [513, 704], "kinetic_energy_percent": {"O": 92}}, {"branches": 2, "range_cm-1": [753, 759], "kinetic_energy_percent": {"O": 100}}], "zero_point_energy_meV_per_atom": 59.7, "vibrational_free_energy_meV_per_atom": {"50 K": 59, "100 K": 57, "200 K": 45, "298 K": 25, "600 K": -74, "1000 K": -260}, "vibrational_entropy_J_per_K_mol_atoms": {"50 K": 2.5, "100 K": 7.1, "200 K": 15.9, "298 K": 23.2, "600 K": 38.5, "1000 K": 50.7}, "isochoric_heat_capacity_J_per_K_mol_atoms": {"50 K": 4.4, "100 K": 9.4, "200 K": 16.2, "298 K": 19.8, "600 K": 23.4, "1000 K": 24.3}, "isochoric_specific_heat_at_298_K_J_per_g_K": 0.38, "mean_on_site_force_constant_N_per_m": {"La": 177, "Mo": 548, "O": 179}, "rms_displacement_along_one_axis_at_298_K_Å": {"La": 0.094, "Mo": 0.085, "O": 0.101}, "rms_displacement_along_one_axis_at_0_K_Å": {"La": 0.037, "Mo": 0.035, "O": 0.06}, "rms_displacement_by_axis_at_298_K_Å": {"La": {"a": 0.105, "b": 0.082, "c": 0.096}, "Mo": {"a": 0.083, "b": 0.081, "c": 0.093}, "O": {"a": 0.101, "b": 0.095, "c": 0.101}}}, "ground_state": {"method": "r²SCAN", "program": "dft", "energy_above_hull_meV_per_atom": 92, "magnetic_order": "none"}, "notes_on_the_results": {"notes": ["The optical frequencies at Γ are without the shift of the longitudinal modes, which takes none above the highest.", "The zone's boundary is listed only where a wave doubles the cell. The softest mode there has 72% of its kinetic energy on La and 22% on Mo.", "The remaining notes are on the crystal's structure and ground state.", "The crystal lies 92 meV per atom above another structure of this formula, one from the Materials Project in space group I4_1/acd."]}, "run_times": {"this_property": ["r²SCAN single point (18 atoms, 96 k-points): 25 s on 4 vCPUs (AMD EPYC).", "r²SCAN single point, 131 runs: from 11 s (18 atoms, 96 k-points) to 35 s (36 atoms, 48 k-points) on 16 vCPUs (AMD EPYC), summing to 54 min.", "r²SCAN DFPT permittivity and Born charges with their ground state (18 atoms, 60 k-points, further k-points of its own for the field's response): 17 s on 16 vCPUs (AMD EPYC).", "phonopy, phonon spectrum and thermal properties from given force constants (18 atoms): 10 s on 4 vCPUs (Intel Xeon).", "phonopy, phonon density of states from given force constants (18 atoms): 4 s on 4 vCPUs (Intel Xeon).", "phonopy, phonon dispersion from given force constants (18 atoms): 1 s on 4 vCPUs (Intel Xeon).", "Together these used 15 vCPU-hours."]}}